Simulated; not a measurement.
{"formula": "In2CrSnCl6", "space_group": "P-1", "property": "refractive index and optical absorption", "method": {"name": "r²SCAN+U+rVV10 by independent particles, moved to HSE06's gap, without excitons, local fields, phonons or spin–orbit coupling", "program": "dft", "known_error": "We have no test on magnets, and in our tests on 54 other crystals with direct gaps over 1.2 eV, it missed the refractive index measured below the gap by 3% on average."}, "notes": ["The onsets share the error of HSE06's gap. In our tests on 44 magnetic insulators of 3d metals, HSE06 missed the measured gap, mostly an edge of absorption, by 0.7 eV on average, and was usually too wide.", "The remaining notes are on the crystal's structure and ground state.", "In our tests on five chlorides and bromides, the gap in r²SCAN with a U was up to 1.5 eV too narrow.", "r²SCAN+U+rVV10 can choose the wrong magnetic order, or give one to a crystal that really has none.", "With a U, an order of the d orbitals can distort a crystal far more than it really does."], "caution": "Some of these results are doubtful; see the notes after them.", "values": {"refractive_index_at_long_wavelengths": 2.07, "electronic_permittivity": 4.29, "refractive_index_at_589_nm": 2.16, "refractive_index_at_589_nm_by_polarisation": {"at 22° from c": 2.13, "at 13° from b": 2.16, "at 47° from a": 2.18}, "birefringence_at_long_wavelengths": 0.04, "birefringence_at_589_nm": 0.051, "abbe_number": null, "onset_of_direct_absorption_at_1_per_μm_eV": 2.65, "onset_above_band_gap_eV": 0.16, "onset_of_direct_absorption_at_10_per_μm_eV": 3.9, "direct_absorption_at_589_nm_per_μm": 0, "efficiency_of_an_ideal_solar_cell_0.5_μm_thick_by_direct_absorption_percent": 5.7}, "structure": {"cell": {"a": 7.059, "b": 7.104, "c": 7.281, "alpha": 119.02, "beta": 116, "gamma": 90.66}, "sites": [["In", "2i", 0.2253, 0.7665, 0.4993], ["Cr", "1a", 0, 0, 0], ["Sn", "1e", 0.5, 0.5, 0], ["Cl", "2i", 0.1541, 0.6951, 0.9821], ["Cl", "2i", 0.2078, 0.2018, 0.4974], ["Cl", "2i", 0.3167, 0.1809, 0.0402]], "relaxed_in": "r²SCAN+U+rVV10 (U = 1 eV on Cr)", "starting_structure": "a calculated one from the Alexandria database"}, "ground_state": {"method": "r²SCAN+U+rVV10", "program": "dft", "energy_above_hull_meV_per_atom": 67, "magnetic_order": "antiferromagnetic"}, "notes_on_the_results": {"notes": ["Every transition is moved up by 1.34 eV, which makes the least direct gap 2.55 eV, as in HSE06. The band gap in HSE06 is 2.49 eV, and without phonons nothing is absorbed between the two.", "The transition across r²SCAN+U+rVV10's least direct gap is forbidden or nearly so: its Kane energy 2|p|²/m is under 0.01 eV. The first transition at that point whose mean Kane energy is 1 eV or more lies 2.51 eV higher.", "Some polarisation reaches 1 per μm at 2.60 eV, but from 3.02 to 3.63 eV none does, and only at 3.83 eV do they all. The first polarisation lies along b and the last at 10° from a, 82° apart. In between, the strongest absorption falls back to 0.00 per μm, at 3.16 eV.", "Up to 10 eV, the mean ε₂, smoothed by 0.1 eV, has peaks of 0.29 at 2.8 eV, 2.4 at 4.2 eV, 7.9 at 7.0 eV and 4.9 at 8.5 eV.", "The mean index rises by 0.0974 from 656 to 486 nm, for an Abbe number of 11.9, which doesn't count, since the crystal absorbs at or near those wavelengths.", "Sunlight (AM1.5G) offers 6.3 mA/cm² above the band gap of 2.49 eV, of which a film 500 nm thick on a mirror, with no reflection at its front, absorbs 2.9 by direct transitions. With only the radiative loss of a perfect absorber with that gap, a film's efficiency would be 5.7%. That is as uncertain as the absorption near the edge.", "The shift exceeds the gap that it corrects, so the strength of the absorption near the edge is uncertain. Where that absorption is strong, the index is uncertain too, even at long wavelengths. In a magnet one shift for all transitions is crude, and those within an ion's own shell, which colour many such crystals, are missing.", "A weaker band lies below the main absorption, and the onset at 1 per μm may be either's.", "The remaining notes are on the crystal's structure and ground state.", "The crystal's relaxation began in space group R-3 with 10 atoms in the primitive cell, and didn't keep that symmetry.", "In rougher runs, whose k-points may differ, another magnetic order lies only 1.1 meV per Cr above the one that is given, and has a gap in r²SCAN+U+rVV10 that is about 0.4 eV narrower."]}, "run_times": {"this_property": ["HSE06 single point with band energies (20 atoms, 18 k-points, bands at 6 k-points, spin-polarised): 43 s on 32 vCPUs (Intel Xeon).", "r²SCAN+U+rVV10 single point with independent-particle optics (20 atoms, 90 k-points, 204 bands, k·p interpolation between the k-points, spin-polarised): 2.0 min on 16 vCPUs (AMD EPYC).", "r²SCAN+U+rVV10 single point with independent-particle optics (20 atoms, 90 k-points, 1 k-point for the optics, 41 empty bands, spin-polarised): 98 s on 16 vCPUs (Intel Xeon).", "Together these used 82 vCPU-minutes."]}}